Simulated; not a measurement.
{"formula": "AgI", "space_group": "F-43m", "property": "the electronic and static permittivities, Born charges and optical vibrations at Γ", "method": {"name": "the dielectric response, starting from the crystal as relaxed in r²SCAN+D3", "program": "our DFT code", "run_in": "r²SCAN+D3", "as_run": ["Our DFT code calculated the response to a field and the vibrations at Γ by perturbation theory in r²SCAN+D3, for the relaxed crystal. The k-mesh may be coarse for the vibrations. It wasn't refined further, since a small error in their forces would change the static permittivity by under 4%."], "by_quantity": ["birefringence: r²SCAN+D3, of the electrons alone, at long wavelengths; in size", "refractive index: r²SCAN+D3, of the electrons alone, at long wavelengths"], "in_general": "Perturbation theory gives the electronic permittivity and, except in most magnets, the Born charges. Where it can't take the ground state's functional, another stands in. Harmonic vibrations give the ions' part. Against measurements, r²SCAN's electronic permittivity was typically 5% off (HSE06's 2%), at worst 31% high or 66% low, and the top frequency 3%. Across 120 crystals, r²SCAN's static permittivity was typically 4% off below 20, and 21% above. Our DFT code gives the electrons' response and force constants. A repeat uses VASP. Our own scripts take slopes where runs give only forces or Berry phases, impose symmetry and sum rules, find the modes, and apply Gonze and Lee's formulas."}, "caution": "Some of these results are doubtful; see the notes after them.", "values": {"electronic_permittivity": 4.7, "static_permittivity": 6.4, "refractive_index": 2.169, "birefringence": 0, "lowest_optical_vibration_at_Γ_in_cm⁻¹": 102, "highest_vibration_at_Γ_without_the_longitudinal_shift_in_cm⁻¹": 102, "highest_vibration_at_Γ_with_the_longitudinal_shift_in_cm⁻¹": 119}, "structure": {"cell": {"a": 6.526}, "sites": [["Ag", "4a", 0, 0, 0], ["I", "4c", 0.25, 0.25, 0.25]], "relaxed_in": "r²SCAN+D3", "starting_structure": "a measured one from the Crystallography Open Database"}, "notes_on_the_results": {"notes": ["Our DFT code calculated the response to a field and the vibrations at Γ by perturbation theory in r²SCAN+D3, for the relaxed crystal. The k-mesh may be coarse for the vibrations. It wasn't refined further, since a small error in their forces would change the static permittivity by under 4%.", "Electronic permittivity ε∞, with the ions held: 4.70. Well below the gap and above the vibrations, the mean gives a refractive index of 2.169.", "Born charges in e, as means over directions: Ag +1.20, I −1.20.", "Static permittivity, with the ions free and the cell held: 6.38. The ions' part comes from the vibration at 102 cm⁻¹, whose kinetic energy is 54% Ag and 46% I.", "Optical vibrations at Γ, without the longitudinal shift, in cm⁻¹: 102* (×3). Those marked * are infrared-active. With the field that a long polar wave brings, the highest frequency in any direction is 119 cm⁻¹."]}, "run_times": {"this_calculation": ["Our DFT code, r²SCAN+D3 DFPT Γ-point phonons, permittivity and Born charges with their ground state (2 atoms, 6×6×6 k-mesh, 6×6×6 k-mesh for the field's response in a reduced basis): 30 s on 4 vCPUs (AMD EPYC)."]}}